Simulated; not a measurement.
{"material": "ZrSi on In₂AsP(001)", "family": "semiconductors under one contact", "design": {"semiconductor": "In2AsP", "face": "(001)", "contact": "ZrSi"}, "name": "ZrSi on In₂AsP(001)", "semiconductor": "In2AsP", "semiconductor_face": "(001)", "contact": "ZrSi", "contact_structure": "FeB type", "contact_space_group": "Pnma", "spin": "none, so any magnetic order is left out", "terminating_element": null, "segregated_element": null, "method": "Periodic cells of alternating semiconductor and contact, each with two interfaces and its own orientation of the contact, which takes the strain. The learned potential PET-MAD chose each cell's endings and arrangement. Our DFT code then relaxed all but the semiconductor's middle in r²SCAN (PAW, 480 eV). A barrier joins r²SCAN's Fermi level to the bulk's HSE06 band edges through the electrostatic potential in that middle, with spin–orbit coupling in the valence edge. It and the interface energy are means of the cell's two interfaces. The interface energy is against the bulk semiconductor and the strained contact, whose strain energy is the learned potential's, at the chemical potentials given, which are in the middle of any range that is left free, and against the pure element for any added atoms. That with no reservoir has each cell at the potentials that favour it least, of those that the two crystals allow with the difference between the two mixed elements held as given. A relaxation has settled once its forces are under 0.12 eV/Å and the next step promises under 0.03 eV, or once they are under 0.35 eV/Å and two steps have gained under 0.03 eV.", "check_against_measurements": {"summary": "The calculated electron barriers were compared with 84 published values, for cleanly laid metals and a few silicides on 16 semiconductors, and their difference between two semiconductors under one contact was 0.42 eV off (root mean square), or 0.38 eV without two partly finished cases. Diamond, SiC, GaN and ZnO were then set aside, as their barriers had been 0.6 to 1.2 eV off in separate checks of changing the contact, and on the other eleven it was 0.30 eV off, against 0.58 eV for predicting none, with barriers that were 0.16 eV too low on average, and nearly 0.4 eV on ZnS, ZnTe and CdTe. The difference between two contacts on one III–V crystal was worse than predicting none, and so was that between two nitrides or other such compounds on Si or Ge. On Ge, counting a later comparison, six of the seven contacts that were calculated under 0.35 eV measure 0.49 to 0.60. The ordered alloys, InAs, GaSb, AlSb, AlP, BP, BAs, BeTe, CdSe, the polar faces of CdS, compound contacts on any of these but Si and Ge, hole barriers, interface energies and the effect of changing the face are unchecked.", "properties": {"electron barrier": {"bar": "missed, with an error in a change of 0.42 eV, against a bar of 0.40 and 1.50 for predicting no change, once two partly finished cases are counted", "least_change_taken_as_resolved": "0.45 eV"}}, "failed": {"a barrier's change between two contacts on one III–V crystal": "an error in a change of 0.22 eV, against a bar of 0.40 and 0.17 for predicting no change", "a barrier's change between two nitrides or other such compounds on Si or Ge": "an error in a change of 0.36 eV, against a bar of 0.40 and 0.26 for predicting no change"}}, "notes": ["arsenic's chemical potential is against its layers as r²SCAN relaxed them, which lie much further apart than in grey arsenic", "every interface is clean and at 0 K; the search lets the outer 3 to 4 Å of each crystal mix, which for a reactive metal can take up most or all of the contact, as that may be only 11 Å thick", "the search is short and can miss the lowest arrangement, and the barriers have no image lowering or band bending", "the k-mesh is shifted to leave out the zone's centre, so states at a band's very edge aren't sampled; a negative barrier means that the Fermi level lies in the band, and its size is rough", "VASP supplied the band edges' small steps from the k-mesh to the true extrema, and the spin–orbit shift", "the two mixed elements' chemical potentials differ as the energies of formation of InAs and InP do, or as nearly as the contact allows", "In₂AsP is an ordered crystal, which stands for the alloy with equal parts"], "caution": "Some of these results are doubtful; see the notes after them.", "electron_barrier_eV": 0.01, "hole_barrier_eV": 0.74, "hse06_band_gap_eV": 0.75, "interface_energy_J_per_m2": 0.37, "interface_energy_with_no_reservoir_J_per_m2": 1.27, "values_are": "means over the cells", "cells_without_a_result": 0, "barrier_standard_error_eV": 0.11, "barrier_standard_error_is": "from these cells' scatter", "chemical_potentials_against_the_elements_eV": {"In": -0.37, "As": -0.39, "P": -0.37, "Zr": -0.99, "Si": -0.99}, "cells": [{"contact_face": "(011)", "contact_strains_percent": [2.8, -4.2], "area_angstrom2": 90.2, "formula": "As25In45P27Si32Zr41", "electron_barrier_eV": -0.1, "hole_barrier_eV": 0.85, "interface_energy_J_per_m2": 0.27, "k_mesh": [4, 4, 1], "largest_force_eV_per_angstrom": 0.059, "relaxation_settled": true, "thickest_mixed_layer_angstrom": 1.0, "contact_atoms": 73, "contact_atoms_over_3.6_angstrom_from_the_semiconductors": 52, "structure_from_the_learned_potential": {"lattice_angstrom": [[-8.495, 4.248, 0.0], [-4.247, -8.496, 0.0], [-2.23, 4.911, 43.198]], "species": ["Zr", "Zr", "Zr", "Zr", "Si", "Si", "Si", "Si", "Si", "Si", "Si", "Si", "Zr", "Zr", "Zr", "Zr", "Zr", "Zr", "Zr", "Zr", "P", "P", "P", "P", "P", "Zr", "In", "In", "In", "In", "In", "As", "As", "As", "As", "As", "In", "In", "In", "In", "In", "P", "P", "P", "P", "P", "In", "In", "In", "In", "In", "As", "As", "As", "As", "As", "In", "In", "In", "In", "In", "P", "P", "P", "P", "P", "In", "In", "In", "In", "In", "As", "As", "As", "As", "As", "In", "In", "In", "In", "In", "P", "P", "P", "P", "P", "In", "In", "In", "In", "In", "As", "As", "As", "As", "As", "In", "In", "In", "In", "In", "P", "P", "P", "P", "P", "In", "In", "In", "In", "In", "As", "As", "As", "As", "As", "P", "P", "Zr", "Zr", "Zr", "Zr", "Zr", "Zr", "Zr", "Zr", "Si", "Si", "Si", "Si", "Si", "Si", "Si", "Si", "Zr", "Zr", "Zr", "Zr", "Zr", "Zr", "Zr", "Zr", "Si", "Si", "Si", "Si", "Si", "Si", "Si", "Si", "Zr", "Zr", "Zr", "Zr", "Zr", "Zr", "Zr", "Zr", "Si", "Si", "Si", "Si", "Si", "Si", "Si", "Si", "Zr", "Zr", "Zr", "Zr"], "cartesian_positions_angstrom": [[-3.523, -2.491, -18.038], [-6.367, -4.515, -18.017], [-8.505, 1.865, -18.001], [-9.872, -4.612, -17.996], [-3.81, -5.24, -17.284], [-8.27, -2.523, -17.237], [-1.902, -0.377, -17.236], [-5.954, 1.155, -17.19], [-8.13, -6.085, -16.568], [-5.968, -2.241, -16.505], [-12.18, -4.423, -16.442], [-10.308, 0.312, -16.397], [-4.207, -0.293, -15.659], [-7.793, -0.334, -15.639], [-10.61, -2.35, -15.625], [-5.584, -6.768, -15.566], [-4.334, -3.744, -15.167], [-1.257, -1.678, -15.012], [-7.718, -3.905, -14.955], [-6.223, 2.566, -14.938], [-7.936, -6.573, -14.229], [-3.879, -5.948, -13.682], [-8.738, -1.917, -13.652], [-3.417, -1.906, -13.602], [-8.024, 1.383, -13.525], [-10.416, -0.012, -13.292], [-5.615, -4.04, -12.652], [-0.223, 0.082, -12.593], [-4.07, 0.145, -12.158], [-8.864, -4.263, -12.177], [-8.259, -0.112, -11.378], [-10.961, -4.242, -10.663], [-2.276, -4.237, -10.552], [-2.006, 0.05, -10.562], [-5.99, -0.047, -10.34], [-6.745, -4.298, -10.392], [-6.373, 2.215, -8.962], [-10.644, -2.151, -9.007], [-6.362, -6.427, -8.922], [-6.353, -2.209, -8.873], [-2.12, -2.093, -8.996], [-8.495, -6.372, -7.501], [-8.495, -2.124, -7.501], [-4.247, -6.372, -7.501], [-4.247, -2.124, -7.501], [-8.495, 2.124, -7.501], [-8.495, -4.248, -6.048], [-8.495, 0.0, -6.048], [-4.247, -4.248, -6.048], [-4.247, 0.0, -6.048], [0.0, 0.0, -6.048], [-10.618, -4.248, -4.501], [-10.618, 0.0, -4.501], [-6.371, -4.248, -4.501], [-6.371, 0.0, -4.501], [-2.124, 0.0, -4.501], [-6.371, 2.124, -2.952], [-10.618, -2.124, -2.952], [-6.371, -6.372, -2.952], [-6.371, -2.124, -2.952], [-2.124, -2.124, -2.952], [-8.495, -6.372, -1.5], [-8.495, -2.124, -1.5], [-4.247, -6.372, -1.5], [-4.247, -2.124, -1.5], [-8.495, 2.124, -1.5], [-8.495, -4.248, -0.047], [-8.495, 0.0, -0.047], [-4.247, -4.248, -0.047], [-4.247, 0.0, -0.047], [0.0, 0.0, -0.047], [-10.618, -4.248, 1.5], [-10.618, 0.0, 1.5], [-6.371, -4.248, 1.5], [-6.371, 0.0, 1.5], [-2.124, 0.0, 1.5], [-6.371, 2.124, 3.048], [-10.618, -2.124, 3.048], [-6.371, -6.372, 3.048], [-6.371, -2.124, 3.048], [-2.124, -2.124, 3.048], [-8.495, -6.372, 4.501], [-8.495, -2.124, 4.501], [-4.247, -6.372, 4.501], [-4.247, -2.124, 4.501], [-8.495, 2.124, 4.501], [-8.495, -4.248, 5.954], [-8.495, 0.0, 5.954], [-4.247, -4.248, 5.954], [-4.247, 0.0, 5.954], [0.0, 0.0, 5.954], [-10.618, -4.248, 7.501], [-10.618, 0.0, 7.501], [-6.371, -4.248, 7.501], [-6.371, 0.0, 7.501], [-2.124, 0.0, 7.501], [-6.392, 2.142, 9.025], [-10.584, -2.122, 9.032], [-6.399, -6.371, 9.067], [-6.346, -2.143, 9.041], [-2.166, -2.124, 9.024], [-8.539, 2.142, 10.461], [-4.212, -6.403, 10.474], [-8.462, -2.116, 10.495], [-8.558, -6.329, 10.519], [-4.239, -2.141, 10.556], [-8.228, 0.06, 11.888], [-4.442, 0.024, 11.931], [-0.101, -0.005, 11.918], [-4.106, -4.314, 11.962], [-8.543, -4.192, 12.017], [-10.301, -0.648, 13.382], [-2.332, 0.827, 13.4], [-6.306, -4.265, 13.444], [-10.726, -4.8, 13.531], [-6.427, 0.057, 13.959], [-2.019, -2.321, 14.547], [-4.229, -6.28, 14.604], [-0.36, -0.341, 15.107], [-3.878, -0.538, 15.134], [-10.244, -2.636, 15.142], [-6.724, -2.43, 15.21], [-6.602, -6.047, 15.672], [-3.735, -3.997, 15.75], [-8.78, 0.36, 15.767], [-5.97, 2.294, 15.772], [-8.504, -4.147, 16.578], [-6.226, -0.302, 16.767], [-2.133, -1.901, 16.763], [-4.085, -6.709, 16.78], [-4.18, 0.967, 17.347], [-8.23, 2.508, 17.366], [-6.117, -3.894, 17.366], [-10.538, -1.148, 17.385], [-8.015, -1.898, 18.171], [-10.836, -3.912, 18.18], [-4.496, -1.787, 18.187], [-1.637, 0.282, 18.196], [-6.58, 1.083, 19.001], [-4.452, -5.282, 18.991], [-7.97, -5.4, 18.962], [-10.078, 0.975, 18.987], [-10.403, -1.748, 19.772], [-4.034, 0.383, 19.764], [-6.341, -3.316, 19.76], [-8.465, 3.068, 19.766], [-6.25, -6.816, 20.496], [-8.365, -0.473, 20.486], [-10.315, -5.238, 20.494], [-3.935, -3.111, 20.507], [-5.821, -1.145, 21.298], [-12.199, -3.254, 21.298], [-8.684, -3.181, 21.296], [-2.312, -1.037, 21.301], [-4.412, 1.791, 22.06], [-2.284, -4.58, 22.067], [-5.794, -4.657, 22.066], [-7.924, 1.697, 22.062], [-8.233, -1.016, 22.873], [-6.114, -7.36, 22.872], [-4.158, -2.587, 22.888], [-10.545, -4.726, 22.861], [-4.085, -6.087, 23.603], [-6.2, 0.26, 23.579], [-8.144, -4.537, 23.594], [-1.774, -2.402, 23.594], [-3.643, -0.396, 24.406], [-10.037, -2.553, 24.37], [-6.515, -2.472, 24.386], [-0.16, -0.308, 24.371]]}, "structure_relaxed_in_r2scan": {"lattice_angstrom": [[-8.495, 4.248, 0.0], [-4.247, -8.496, 0.0], [-2.219, 4.927, 43.247]], "species": ["Zr", "Zr", "Zr", "Zr", "Si", "Si", "Si", "Si", "Si", "Si", "Si", "Si", "Zr", "Zr", "Zr", "Zr", "Zr", "Zr", "Zr", "Zr", "P", "P", "P", "P", "P", "Zr", "In", "In", "In", "In", "In", "As", "As", "As", "As", "As", "In", "In", "In", "In", "In", "P", "P", "P", "P", "P", "In", "In", "In", "In", "In", "As", "As", "As", "As", "As", "In", "In", "In", "In", "In", "P", "P", "P", "P", "P", "In", "In", "In", "In", "In", "As", "As", "As", "As", "As", "In", "In", "In", "In", "In", "P", "P", "P", "P", "P", "In", "In", "In", "In", "In", "As", "As", "As", "As", "As", "In", "In", "In", "In", "In", "P", "P", "P", "P", "P", "In", "In", "In", "In", "In", "As", "As", "As", "As", "As", "P", "P", "Zr", "Zr", "Zr", "Zr", "Zr", "Zr", "Zr", "Zr", "Si", "Si", "Si", "Si", "Si", "Si", "Si", "Si", "Zr", "Zr", "Zr", "Zr", "Zr", "Zr", "Zr", "Zr", "Si", "Si", "Si", "Si", "Si", "Si", "Si", "Si", "Zr", "Zr", "Zr", "Zr", "Zr", "Zr", "Zr", "Zr", "Si", "Si", "Si", "Si", "Si", "Si", "Si", "Si", "Zr", "Zr", "Zr", "Zr"], "cartesian_positions_angstrom": [[-3.51, -2.481, -18.058], [-6.341, -4.529, -18.042], [-8.482, 1.851, -18.029], [-9.868, -4.619, -18.014], [-3.797, -5.24, -17.276], [-8.249, -2.545, -17.241], [-1.862, -0.378, -17.245], [-5.957, 1.128, -17.207], [-8.094, -6.092, -16.582], [-5.941, -2.255, -16.519], [-12.184, -4.426, -16.462], [-10.306, 0.31, -16.445], [-4.172, -0.305, -15.709], [-7.782, -0.358, -15.658], [-10.589, -2.355, -15.639], [-5.555, -6.761, -15.547], [-4.315, -3.755, -15.153], [-1.24, -1.702, -15.022], [-7.706, -3.912, -14.961], [-6.231, 2.576, -14.957], [-7.937, -6.601, -14.26], [-3.843, -5.962, -13.687], [-8.718, -1.893, -13.671], [-3.394, -1.89, -13.627], [-8.007, 1.334, -13.566], [-10.423, 0.03, -13.295], [-5.579, -4.035, -12.645], [-0.295, 0.113, -12.634], [-4.087, 0.116, -12.155], [-8.914, -4.262, -12.219], [-8.276, -0.152, -11.401], [-10.994, -4.24, -10.67], [-2.301, -4.237, -10.545], [-2.02, 0.06, -10.539], [-6.015, -0.04, -10.326], [-6.772, -4.287, -10.408], [-6.375, 2.232, -8.971], [-10.644, -2.156, -9.021], [-6.363, -6.408, -8.928], [-6.356, -2.217, -8.88], [-2.12, -2.102, -9.0], [-8.495, -6.372, -7.501], [-8.495, -2.124, -7.501], [-4.247, -6.372, -7.501], [-4.247, -2.124, -7.501], [-8.495, 2.124, -7.501], [-8.495, -4.248, -6.048], [-8.495, 0.0, -6.048], [-4.247, -4.248, -6.048], [-4.247, 0.0, -6.048], [0.0, 0.0, -6.048], [-10.618, -4.248, -4.501], [-10.618, 0.0, -4.501], [-6.371, -4.248, -4.501], [-6.371, 0.0, -4.501], [-2.124, 0.0, -4.501], [-6.371, 2.124, -2.952], [-10.618, -2.124, -2.952], [-6.371, -6.372, -2.952], [-6.371, -2.124, -2.952], [-2.124, -2.124, -2.952], [-8.495, -6.372, -1.5], [-8.495, -2.124, -1.5], [-4.247, -6.372, -1.5], [-4.247, -2.124, -1.5], [-8.495, 2.124, -1.5], [-8.495, -4.248, -0.047], [-8.495, 0.0, -0.047], [-4.247, -4.248, -0.047], [-4.247, 0.0, -0.047], [0.0, 0.0, -0.047], [-10.618, -4.248, 1.5], [-10.618, 0.0, 1.5], [-6.371, -4.248, 1.5], [-6.371, 0.0, 1.5], [-2.124, 0.0, 1.5], [-6.371, 2.124, 3.048], [-10.618, -2.124, 3.048], [-6.371, -6.372, 3.048], [-6.371, -2.124, 3.048], [-2.124, -2.124, 3.048], [-8.495, -6.372, 4.501], [-8.495, -2.124, 4.501], [-4.247, -6.372, 4.501], [-4.247, -2.124, 4.501], [-8.495, 2.124, 4.501], [-8.495, -4.248, 5.954], [-8.495, 0.0, 5.954], [-4.247, -4.248, 5.954], [-4.247, 0.0, 5.954], [0.0, 0.0, 5.954], [-10.618, -4.248, 7.501], [-10.618, 0.0, 7.501], [-6.371, -4.248, 7.501], [-6.371, 0.0, 7.501], [-2.124, 0.0, 7.501], [-6.392, 2.149, 9.035], [-10.589, -2.123, 9.039], [-6.392, -6.368, 9.081], [-6.334, -2.15, 9.046], [-2.161, -2.124, 9.038], [-8.538, 2.171, 10.464], [-4.207, -6.391, 10.484], [-8.453, -2.097, 10.468], [-8.556, -6.293, 10.514], [-4.238, -2.141, 10.562], [-8.14, 0.07, 11.868], [-4.484, 0.048, 11.915], [-0.128, 0.014, 11.956], [-4.062, -4.305, 11.992], [-8.552, -4.138, 12.03], [-10.212, -0.641, 13.358], [-2.387, 0.833, 13.369], [-6.285, -4.259, 13.438], [-10.729, -4.817, 13.51], [-6.401, 0.064, 14.021], [-2.044, -2.343, 14.503], [-4.239, -6.268, 14.577], [-0.414, -0.352, 15.102], [-3.866, -0.55, 15.179], [-10.246, -2.655, 15.138], [-6.766, -2.438, 15.207], [-6.613, -6.047, 15.745], [-3.781, -4.011, 15.794], [-8.806, 0.336, 15.77], [-5.948, 2.314, 15.768], [-8.51, -4.138, 16.601], [-6.241, -0.298, 16.745], [-2.16, -1.943, 16.755], [-4.119, -6.738, 16.779], [-4.19, 0.959, 17.37], [-8.228, 2.496, 17.349], [-6.138, -3.883, 17.376], [-10.548, -1.168, 17.397], [-8.021, -1.889, 18.176], [-10.847, -3.932, 18.181], [-4.513, -1.801, 18.178], [-1.65, 0.262, 18.185], [-6.581, 1.069, 19.005], [-4.456, -5.302, 18.98], [-7.981, -5.402, 18.972], [-10.074, 0.973, 18.986], [-10.41, -1.751, 19.778], [-4.031, 0.377, 19.777], [-6.346, -3.336, 19.777], [-8.464, 3.061, 19.767], [-6.241, -6.821, 20.504], [-8.361, -0.474, 20.502], [-10.316, -5.244, 20.507], [-3.928, -3.116, 20.504], [-5.819, -1.142, 21.305], [-12.198, -3.25, 21.315], [-8.68, -3.19, 21.304], [-2.297, -1.052, 21.313], [-4.394, 1.787, 22.088], [-2.266, -4.587, 22.08], [-5.787, -4.654, 22.091], [-7.917, 1.706, 22.084], [-8.22, -1.025, 22.896], [-6.111, -7.368, 22.893], [-4.149, -2.593, 22.901], [-10.534, -4.723, 22.882], [-4.059, -6.085, 23.628], [-6.171, 0.269, 23.605], [-8.129, -4.52, 23.618], [-1.759, -2.401, 23.616], [-3.626, -0.399, 24.435], [-10.021, -2.547, 24.41], [-6.483, -2.462, 24.423], [-0.142, -0.311, 24.394]]}}, {"contact_face": "(010)", "contact_strains_percent": [2.2, -5.2], "area_angstrom2": 108.3, "formula": "As30In54P29Si39Zr48", "electron_barrier_eV": 0.12, "hole_barrier_eV": 0.63, "interface_energy_J_per_m2": 0.46, "rough_electron_barriers_at_the_semiconductors_upper_and_lower_faces_from_the_field_in_its_middle_eV": [0.02, 0.21], "k_mesh": [4, 2, 1], "largest_force_eV_per_angstrom": 0.086, "relaxation_settled": true, "thickest_mixed_layer_angstrom": 0.2, "contact_atoms": 87, "contact_atoms_over_3.6_angstrom_from_the_semiconductors": 51, "structure_from_the_learned_potential": {"lattice_angstrom": [[0.0, 8.496, 0.0], [-12.742, 0.0, 0.0], [-4.319, 2.692, 42.512]], "species": ["Si", "Si", "Si", "Zr", "Zr", "Zr", "Zr", "Si", "Zr", "Si", "Zr", "Si", "Zr", "Zr", "Zr", "Zr", "P", "P", "P", "P", "Zr", "Zr", "Si", "Si", "P", "In", "In", "In", "In", "In", "In", "As", "As", "As", "As", "As", "As", "In", "In", "In", "In", "In", "In", "P", "P", "P", "P", "P", "P", "In", "In", "In", "In", "In", "In", "As", "As", "As", "As", "As", "As", "In", "In", "In", "In", "In", "In", "P", "P", "P", "P", "P", "P", "In", "In", "In", "In", "In", "In", "As", "As", "As", "As", "As", "As", "In", "In", "In", "In", "In", "In", "P", "P", "P", "P", "P", "P", "In", "In", "In", "In", "In", "In", "As", "As", "As", "As", "As", "As", "In", "In", "In", "In", "In", "In", "P", "P", "P", "P", "P", "P", "In", "In", "In", "In", "In", "In", "As", "As", "As", "As", "As", "As", "Zr", "Zr", "Zr", "Si", "Zr", "Zr", "Zr", "Zr", "Zr", "Zr", "Zr", "Zr", "Si", "Si", "Si", "Si", "Si", "Zr", "Si", "Si", "Si", "Si", "Zr", "Zr", "Zr", "Si", "Si", "Si", "Zr", "Zr", "Zr", "Zr", "Zr", "Zr", "Si", "Si", "Si", "Zr", "Zr", "Zr", "Si", "Si", "Si", "Si", "Si", "Si", "Zr", "Zr", "Zr", "Si", "Si", "Si", "Zr", "Zr", "Zr", "Zr", "Zr", "Zr", "Si", "Si", "Si", "Zr", "Zr", "Zr", "Si", "Si", "Si"], "cartesian_positions_angstrom": [[-6.659, 3.265, -16.584], [-10.918, 0.494, -16.579], [-5.499, 8.331, -16.569], [-11.395, 3.278, -16.564], [-3.92, 3.935, -16.537], [-2.861, 0.46, -16.532], [-8.149, 1.085, -16.543], [-1.294, 2.726, -16.519], [-12.415, 6.788, -16.519], [-9.796, 5.54, -16.526], [-7.118, 6.084, -16.519], [-2.433, 6.152, -16.496], [-8.625, 3.828, -14.85], [-4.453, 6.677, -14.702], [-0.115, 1.108, -14.702], [-5.365, 1.734, -14.694], [-10.143, 1.66, -14.691], [-6.95, 8.052, -14.672], [-5.893, 4.406, -14.659], [-2.697, 2.39, -14.628], [-9.711, 7.434, -14.642], [-1.206, 4.676, -14.591], [-1.813, 7.424, -14.525], [-11.18, 5.055, -14.503], [-12.402, 6.912, -13.711], [-4.184, 8.293, -12.209], [-12.518, 3.452, -12.218], [-4.258, 5.07, -12.1], [-8.482, 4.38, -12.001], [-8.398, 7.961, -11.968], [-12.721, 0.397, -11.767], [-2.05, 4.247, -10.769], [-6.293, 4.351, -10.515], [-6.289, 0.068, -10.542], [-10.624, 4.163, -10.482], [-2.201, 8.477, -10.466], [-10.526, 8.463, -10.426], [-10.646, 6.314, -8.937], [-10.6, 2.093, -8.894], [-6.363, 6.446, -8.93], [-6.368, 2.192, -8.968], [-2.1, 6.29, -8.997], [-2.155, 2.191, -9.011], [-8.495, 6.372, -7.501], [-8.495, 2.124, -7.501], [-4.247, 6.372, -7.501], [-4.247, 2.124, -7.501], [0.0, 6.372, -7.501], [0.0, 2.124, -7.501], [-8.495, 8.496, -6.048], [-8.495, 4.248, -6.048], [-4.247, 8.496, -6.048], [-4.247, 4.248, -6.048], [0.0, 0.0, -6.048], [0.0, 4.248, -6.048], [-10.618, 8.496, -4.501], [-10.618, 4.248, -4.501], [-6.371, 8.496, -4.501], [-6.371, 4.248, -4.501], [-2.124, 8.496, -4.501], [-2.124, 4.248, -4.501], [-10.618, 6.372, -2.952], [-10.618, 2.124, -2.952], [-6.371, 6.372, -2.952], [-6.371, 2.124, -2.952], [-2.124, 6.372, -2.952], [-2.124, 2.124, -2.952], [-8.495, 6.372, -1.5], [-8.495, 2.124, -1.5], [-4.247, 6.372, -1.5], [-4.247, 2.124, -1.5], [0.0, 6.372, -1.5], [0.0, 2.124, -1.5], [-8.495, 8.496, -0.047], [-8.495, 4.248, -0.047], [-4.247, 8.496, -0.047], [-4.247, 4.248, -0.047], [0.0, 0.0, -0.047], [0.0, 4.248, -0.047], [-10.618, 8.496, 1.5], [-10.618, 4.248, 1.5], [-6.371, 8.496, 1.5], [-6.371, 4.248, 1.5], [-2.124, 8.496, 1.5], [-2.124, 4.248, 1.5], [-10.618, 6.372, 3.048], [-10.618, 2.124, 3.048], [-6.371, 6.372, 3.048], [-6.371, 2.124, 3.048], [-2.124, 6.372, 3.048], [-2.124, 2.124, 3.048], [-8.495, 6.372, 4.501], [-8.495, 2.124, 4.501], [-4.247, 6.372, 4.501], [-4.247, 2.124, 4.501], [0.0, 6.372, 4.501], [0.0, 2.124, 4.501], [-8.495, 8.496, 5.954], [-8.495, 4.248, 5.954], [-4.247, 8.496, 5.954], [-4.247, 4.248, 5.954], [0.0, 0.0, 5.954], [0.0, 4.248, 5.954], [-10.618, 8.496, 7.501], [-10.618, 4.248, 7.501], [-6.371, 8.496, 7.501], [-6.371, 4.248, 7.501], [-2.124, 8.496, 7.501], [-2.124, 4.248, 7.501], [-10.57, 6.39, 9.012], [-10.542, 2.111, 9.018], [-6.509, 6.38, 9.032], [-6.414, 2.108, 9.114], [-2.088, 6.372, 9.013], [-2.156, 2.125, 9.07], [-4.305, 6.315, 10.353], [-12.704, 2.105, 10.388], [-12.702, 6.418, 10.431], [-4.276, 1.96, 10.632], [-8.547, 6.428, 10.632], [-8.517, 2.145, 10.665], [-11.943, 4.252, 11.638], [-12.263, 0.032, 11.819], [-4.217, 4.234, 11.842], [-4.2, 8.149, 12.095], [-9.084, 0.063, 12.158], [-8.858, 4.308, 12.185], [-1.676, 4.531, 12.81], [-5.517, 5.254, 14.2], [-6.746, 0.397, 14.292], [-1.233, 8.252, 14.33], [-9.872, 2.548, 14.507], [-10.915, 6.017, 14.504], [-8.199, 6.584, 14.552], [-11.294, 0.251, 14.611], [-7.183, 3.151, 14.641], [-2.475, 3.206, 14.63], [-2.908, 6.054, 14.636], [-12.451, 3.839, 14.706], [-3.961, 0.965, 14.711], [-5.512, 7.304, 16.4], [-4.464, 3.822, 16.454], [-1.196, 1.617, 16.464], [-0.174, 6.642, 16.481], [-8.639, 0.943, 16.491], [-1.662, 4.45, 16.499], [-7.117, 5.08, 16.505], [-10.11, 7.244, 16.509], [-5.9, 1.61, 16.504], [-11.313, 2.184, 16.53], [-9.728, 4.454, 16.537], [-2.848, 7.904, 16.554], [-5.599, 5.402, 18.364], [-1.333, 8.212, 18.394], [-9.82, 2.524, 18.4], [-2.94, 5.97, 18.396], [-11.413, 0.282, 18.4], [-7.174, 3.136, 18.393], [-6.728, 0.341, 18.368], [-2.504, 3.183, 18.365], [-11.0, 6.01, 18.395], [-3.995, 0.996, 18.403], [-12.476, 3.811, 18.394], [-8.24, 6.656, 18.409], [-4.432, 3.794, 20.276], [-0.185, 6.611, 20.287], [-8.661, 0.937, 20.285], [-1.672, 4.417, 20.278], [-10.163, 7.244, 20.295], [-5.917, 1.594, 20.289], [-5.489, 7.303, 20.284], [-1.238, 1.637, 20.284], [-9.73, 4.46, 20.292], [-2.838, 7.895, 20.292], [-11.325, 2.216, 20.29], [-7.077, 5.057, 20.293], [-5.585, 5.383, 22.179], [-1.342, 8.21, 22.176], [-9.824, 2.528, 22.173], [-2.936, 5.968, 22.175], [-11.429, 0.291, 22.176], [-7.173, 3.13, 22.181], [-6.745, 0.349, 22.183], [-2.51, 3.186, 22.178], [-10.999, 6.002, 22.182], [-3.996, 0.997, 22.182], [-12.484, 3.812, 22.177], [-8.237, 6.652, 22.181], [-4.439, 3.797, 24.088], [-0.184, 6.62, 24.077], [-8.667, 0.935, 24.078], [-1.668, 4.428, 24.058], [-10.166, 7.245, 24.068], [-5.92, 1.591, 24.088], [-5.495, 7.307, 24.08], [-1.233, 1.635, 24.069], [-9.718, 4.45, 24.064], [-2.842, 7.9, 24.07], [-11.319, 2.203, 24.066], [-7.073, 5.058, 24.07]]}, "structure_relaxed_in_r2scan": {"lattice_angstrom": [[0.0, 8.496, 0.0], [-12.742, 0.0, 0.0], [-4.313, 2.693, 42.603]], "species": ["Si", "Si", "Si", "Zr", "Zr", "Zr", "Zr", "Si", "Zr", "Si", "Zr", "Si", "Zr", "Zr", "Zr", "Zr", "P", "P", "P", "P", "Zr", "Zr", "Si", "Si", "P", "In", "In", "In", "In", "In", "In", "As", "As", "As", "As", "As", "As", "In", "In", "In", "In", "In", "In", "P", "P", "P", "P", "P", "P", "In", "In", "In", "In", "In", "In", "As", "As", "As", "As", "As", "As", "In", "In", "In", "In", "In", "In", "P", "P", "P", "P", "P", "P", "In", "In", "In", "In", "In", "In", "As", "As", "As", "As", "As", "As", "In", "In", "In", "In", "In", "In", "P", "P", "P", "P", "P", "P", "In", "In", "In", "In", "In", "In", "As", "As", "As", "As", "As", "As", "In", "In", "In", "In", "In", "In", "P", "P", "P", "P", "P", "P", "In", "In", "In", "In", "In", "In", "As", "As", "As", "As", "As", "As", "Zr", "Zr", "Zr", "Si", "Zr", "Zr", "Zr", "Zr", "Zr", "Zr", "Zr", "Zr", "Si", "Si", "Si", "Si", "Si", "Zr", "Si", "Si", "Si", "Si", "Zr", "Zr", "Zr", "Si", "Si", "Si", "Zr", "Zr", "Zr", "Zr", "Zr", "Zr", "Si", "Si", "Si", "Zr", "Zr", "Zr", "Si", "Si", "Si", "Si", "Si", "Si", "Zr", "Zr", "Zr", "Si", "Si", "Si", "Zr", "Zr", "Zr", "Zr", "Zr", "Zr", "Si", "Si", "Si", "Zr", "Zr", "Zr", "Si", "Si", "Si"], "cartesian_positions_angstrom": [[-6.667, 3.26, -16.596], [-10.935, 0.497, -16.612], [-5.48, 8.323, -16.574], [-11.379, 3.278, -16.581], [-3.911, 3.924, -16.532], [-2.85, 0.446, -16.531], [-8.15, 1.088, -16.564], [-1.264, 2.712, -16.547], [-12.428, 6.802, -16.53], [-9.794, 5.559, -16.558], [-7.122, 6.092, -16.526], [-2.44, 6.131, -16.531], [-8.631, 3.859, -14.846], [-4.428, 6.677, -14.682], [-0.106, 1.105, -14.675], [-5.364, 1.74, -14.677], [-10.13, 1.687, -14.698], [-6.963, 8.062, -14.669], [-5.921, 4.432, -14.684], [-2.735, 2.368, -14.594], [-9.74, 7.482, -14.674], [-1.191, 4.63, -14.604], [-1.779, 7.377, -14.547], [-11.18, 5.054, -14.533], [-12.352, 6.915, -13.74], [-4.167, 8.379, -12.23], [-12.509, 3.437, -12.234], [-4.265, 5.092, -12.061], [-8.511, 4.304, -12.0], [-8.397, 7.815, -11.977], [-12.718, 0.388, -11.742], [-2.051, 4.23, -10.753], [-6.304, 4.315, -10.509], [-6.302, 0.043, -10.552], [-10.657, 4.183, -10.472], [-2.2, 8.475, -10.444], [-10.507, 8.489, -10.425], [-10.65, 6.339, -8.945], [-10.599, 2.109, -8.895], [-6.362, 6.421, -8.941], [-6.372, 2.165, -8.975], [-2.097, 6.276, -9.004], [-2.156, 2.188, -9.005], [-8.495, 6.372, -7.501], [-8.495, 2.124, -7.501], [-4.247, 6.372, -7.501], [-4.247, 2.124, -7.501], [0.0, 6.372, -7.501], [0.0, 2.124, -7.501], [-8.495, 8.496, -6.048], [-8.495, 4.248, -6.048], [-4.247, 8.496, -6.048], [-4.247, 4.248, -6.048], [0.0, 0.0, -6.048], [0.0, 4.248, -6.048], [-10.618, 8.496, -4.501], [-10.618, 4.248, -4.501], [-6.371, 8.496, -4.501], [-6.371, 4.248, -4.501], [-2.124, 8.496, -4.501], [-2.124, 4.248, -4.501], [-10.618, 6.372, -2.952], [-10.618, 2.124, -2.952], [-6.371, 6.372, -2.952], [-6.371, 2.124, -2.952], [-2.124, 6.372, -2.952], [-2.124, 2.124, -2.952], [-8.495, 6.372, -1.5], [-8.495, 2.124, -1.5], [-4.247, 6.372, -1.5], [-4.247, 2.124, -1.5], [0.0, 6.372, -1.5], [0.0, 2.124, -1.5], [-8.495, 8.496, -0.047], [-8.495, 4.248, -0.047], [-4.247, 8.496, -0.047], [-4.247, 4.248, -0.047], [0.0, 0.0, -0.047], [0.0, 4.248, -0.047], [-10.618, 8.496, 1.5], [-10.618, 4.248, 1.5], [-6.371, 8.496, 1.5], [-6.371, 4.248, 1.5], [-2.124, 8.496, 1.5], [-2.124, 4.248, 1.5], [-10.618, 6.372, 3.048], [-10.618, 2.124, 3.048], [-6.371, 6.372, 3.048], [-6.371, 2.124, 3.048], [-2.124, 6.372, 3.048], [-2.124, 2.124, 3.048], [-8.495, 6.372, 4.501], [-8.495, 2.124, 4.501], [-4.247, 6.372, 4.501], [-4.247, 2.124, 4.501], [0.0, 6.372, 4.501], [0.0, 2.124, 4.501], [-8.495, 8.496, 5.954], [-8.495, 4.248, 5.954], [-4.247, 8.496, 5.954], [-4.247, 4.248, 5.954], [0.0, 0.0, 5.954], [0.0, 4.248, 5.954], [-10.618, 8.496, 7.501], [-10.618, 4.248, 7.501], [-6.371, 8.496, 7.501], [-6.371, 4.248, 7.501], [-2.124, 8.496, 7.501], [-2.124, 4.248, 7.501], [-10.567, 6.391, 9.023], [-10.54, 2.105, 9.026], [-6.514, 6.38, 9.036], [-6.425, 2.109, 9.12], [-2.079, 6.37, 9.006], [-2.156, 2.129, 9.076], [-4.288, 6.338, 10.332], [-12.706, 2.114, 10.387], [-12.709, 6.403, 10.437], [-4.281, 2.003, 10.632], [-8.541, 6.442, 10.618], [-8.522, 2.118, 10.649], [-11.882, 4.248, 11.642], [-12.278, 0.029, 11.821], [-4.23, 4.28, 11.853], [-4.212, 8.182, 12.054], [-9.084, 0.053, 12.204], [-8.796, 4.302, 12.138], [-1.657, 4.467, 12.805], [-5.521, 5.277, 14.208], [-6.75, 0.387, 14.317], [-1.25, 8.244, 14.365], [-9.848, 2.539, 14.465], [-10.93, 6.012, 14.476], [-8.189, 6.579, 14.519], [-11.284, 0.238, 14.572], [-7.182, 3.152, 14.656], [-2.473, 3.151, 14.611], [-2.887, 6.015, 14.63], [-12.452, 3.824, 14.684], [-3.967, 0.948, 14.672], [-5.496, 7.295, 16.404], [-4.466, 3.838, 16.45], [-1.193, 1.614, 16.486], [-0.165, 6.632, 16.478], [-8.638, 0.952, 16.48], [-1.653, 4.451, 16.494], [-7.13, 5.081, 16.498], [-10.09, 7.246, 16.497], [-5.885, 1.607, 16.487], [-11.322, 2.171, 16.516], [-9.744, 4.461, 16.502], [-2.823, 7.893, 16.523], [-5.6, 5.402, 18.366], [-1.319, 8.205, 18.391], [-9.822, 2.53, 18.404], [-2.924, 5.963, 18.394], [-11.395, 0.277, 18.4], [-7.162, 3.126, 18.387], [-6.734, 0.336, 18.362], [-2.514, 3.179, 18.369], [-11.002, 5.997, 18.398], [-4.001, 0.981, 18.392], [-12.49, 3.804, 18.388], [-8.246, 6.644, 18.419], [-4.421, 3.797, 20.277], [-0.17, 6.617, 20.3], [-8.652, 0.947, 20.296], [-1.659, 4.433, 20.298], [-10.148, 7.253, 20.322], [-5.91, 1.601, 20.309], [-5.49, 7.309, 20.278], [-1.243, 1.642, 20.284], [-9.737, 4.468, 20.306], [-2.836, 7.893, 20.311], [-11.328, 2.206, 20.309], [-7.082, 5.048, 20.315], [-5.581, 5.384, 22.205], [-1.338, 8.217, 22.204], [-9.819, 2.531, 22.206], [-2.928, 5.962, 22.206], [-11.419, 0.284, 22.23], [-7.166, 3.123, 22.231], [-6.745, 0.336, 22.214], [-2.516, 3.174, 22.196], [-11.001, 5.99, 22.219], [-4.002, 0.99, 22.22], [-12.495, 3.806, 22.208], [-8.243, 6.642, 22.227], [-4.422, 3.797, 24.127], [-0.178, 6.637, 24.125], [-8.654, 0.944, 24.123], [-1.658, 4.437, 24.104], [-10.147, 7.249, 24.143], [-5.909, 1.59, 24.152], [-5.504, 7.301, 24.128], [-1.251, 1.649, 24.105], [-9.726, 4.453, 24.133], [-2.844, 7.901, 24.128], [-11.324, 2.209, 24.119], [-7.074, 5.051, 24.137]]}}], "notes_on_the_results": {"notes": ["in cells 1 and 2 the two interfaces together are rich in the semiconductor's anions, as the search could choose among a face's endings and add atoms; a real contact with fewer to draw on could have another barrier", "at electron barriers under 0.10 eV the Fermi level is inside r²SCAN's own conduction band, whose electrons may hold the barrier up", "the search could add or remove atoms at the chemical potentials given, as if from a reservoir, and the interface energy includes what that gained; had the two crystals been their only source, with pure elements left over or the alloy's proportions shifted, the same cells would give 1.27 J/m², or less if those elements reacted in turn", "along (001) this ordered alloy is a stack of pure planes, and the search tried only three of each face's four endings, so which parent compound's layer meets the contact, and a surplus of up to a plane, may come from that limit or from only a slight preference"]}, "run_times": ["structure search with the learned potential PET-MAD, 2 runs (170 to 200 atoms): 892 to 1,050 s each on 16 vCPUs (AMD EPYC).", "r²SCAN relaxation in our DFT code (170 atoms): 175 s on 16 vCPUs (AMD EPYC).", "r²SCAN single point in our DFT code (170 atoms): 644 s on 60 vCPUs (Intel Xeon).", "r²SCAN relaxation in our DFT code (200 atoms): 202 s on 60 vCPUs (Intel Xeon).", "r²SCAN single point in our DFT code (200 atoms): 167 s on 60 vCPUs (Intel Xeon)."]}